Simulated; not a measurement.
{"formula": "ZrRh3", "space_group": "Pm-3m", "property": "the elastic constants, and the bulk, shear and Young's moduli", "method": {"name": "small strains, starting from the crystal as relaxed in PBEsol", "program": "our DFT code", "run_in": "PBEsol", "as_run": ["Our DFT code strained the relaxed crystal, in PBEsol."], "in_general": "The cell is strained slightly along each independent direction, its atoms are relaxed, and the elastic constants are read from the stresses, in the ground state's own method and magnetic order. The moduli are Hill's means for a dense polycrystal at 0 K. They say how a perfect crystal gives at first, and nothing of when it yields or breaks. Our DFT code, VASP or ABINIT gives the forces and stresses, and our own scripts fit the constants to them. Outside our DFT code they also relax the atoms, and they correct VASP's stress for its cutoff."}, "notes": ["Our DFT code strained the relaxed crystal, in PBEsol."], "structure": {"cell": {"a": 3.904}, "sites": [["Zr", "1a", 0, 0, 0], ["Rh", "3c", 0, 0.5, 0.5]], "relaxed_in": "PBEsol", "starting_structure": "a measured one from the Crystallography Open Database"}, "values": {"bulk_modulus_in_GPa": 239, "shear_modulus_in_GPa": 126, "Young's_modulus_in_GPa": 321}, "notes_on_the_results": {"notes": ["Elastic constants in GPa (atoms relaxed under strains of about 2%): C₁₁ = 355, C₁₂ = 181, C₄₄ = 161.", "A polycrystal, by Hill's mean: bulk modulus 239 GPa, shear modulus 126 GPa, Young's modulus 321 GPa, Poisson's ratio 0.28."]}, "run_times": {"this_calculation": ["Our DFT code, PBEsol relaxation in a fixed cell for the elastic constants, 2 runs (4 atoms, 19×19×19 k-mesh, 1 step): 6 s each on 16 vCPUs (AMD EPYC)."]}}